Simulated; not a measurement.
{"formula": "VO(SeO3)", "space_group": "P2_1/c", "property": "magnetic ground state among collinear orders", "method": {"name": "r²SCAN+U (U = 1 eV on V)", "program": "dft", "known_error": "On oxides and halides with a U in our tests, it told rightly whether a magnet has a net moment or is an antiferromagnet in 158 of 184, missed measured ordered moments by 0.3 μB on average, and gave an order to 10 of 11 that really have none. Its competing phases and elements may have used one too. Put on one zero, their energies agreed within 0.13 meV per atom in nine of ten, but about one magnetic run in fifty ended in another state."}, "notes": ["The moments are spins alone, and a site's is that within a sphere whose radius is about 0.4 of its atom's shortest bond.", "A label such as O4 counts that element's sites, in the structure's order.", "A U can give moments to a compound with one d electron that really has none, as it does the metal SrVO₃, and VO₂, whose ions really pair."], "caution": "Some of these results are doubtful; see the notes after them.", "values": {"magnetic_order": "ferromagnetic", "kind_of_order_is_decided_in_this_method": false, "net_moment_μB_per_formula_unit": 1.0, "magnetisation_T": 0.15, "site_moments_μB": {"V": 0.72, "O4": -0.12}, "list_of_orders": [{"order": "spins opposed in none of the V–V pairs at 3.19 Å, none at 3.96 Å, all at 4.89 Å and half at 4.99 Å", "energy_meV_per_magnetic_atom": -0.7}, {"order": "spins opposed in none of the V–V pairs at 3.19 Å, all at 3.96 Å, all at 4.89 Å and half at 4.99 Å", "energy_meV_per_magnetic_atom": -0.3}, {"order": "parallel spins", "energy_meV_per_magnetic_atom": 0}, {"order": "spins opposed in none of the V–V pairs at 3.19 Å, all at 3.96 Å, none at 4.89 Å and none at 4.99 Å", "energy_meV_per_magnetic_atom": 0.3}, {"order": "spins opposed in all of the V–V pairs at 3.19 Å, none at 3.96 Å, all at 4.89 Å and none at 4.99 Å", "energy_meV_per_magnetic_atom": 1.0}]}, "structure": {"cell": {"a": 3.958, "b": 9.815, "c": 8.063, "beta": 98.71}, "sites": [["V", "4e", 0.0284, 0.0039, 0.3051], ["Se", "4e", 0.1896, 0.7095, 0.5309], ["O", "4e", 0.0169, 0.1293, 0.5035], ["O", "4e", 0.1113, 0.1154, 0.8944], ["O", "4e", 0.1253, 0.6646, 0.3258], ["O", "4e", 0.4355, 0.5063, 0.805]], "relaxed_in": "r²SCAN+U (U = 1 eV on V)", "starting_structure": "a calculated one from the Materials Project"}, "ground_state": {"method": "r²SCAN+U", "program": "dft", "energy_above_hull_meV_per_atom": 8}, "notes_on_the_results": {"notes": ["By their coarse meshes of k-points, the list's energies can be several meV off.", "The magnetic order is undecided, since the lowest states are too close to rank with confidence. One of them has opposed spins and no net moment, and the values are for another.", "No state is clearly lower than this one, of those found from 17 collinear starts. The list's distances and energies, per V, are from rougher runs with fewer k-points, on the structure relaxed from parallel spins. With the full k-points, and relaxed only where that promised a gain, the best other state lies 0.7 meV per V lower. That is so slight that parallel spins are shown by convention. The gap depends on the order: in r²SCAN+U and on the same k-points, another state, with opposed spins and no net moment, has a gap that is 0.18 eV wider. In the rougher runs, an opposed order at +2.0 meV per V has a gap in r²SCAN+U that is 0.36 eV wider than parallel spins'. The list leaves out further states, from +0.6 up.", "The electrons with a U may settle in several states, and this is the lowest that a search found in this cell."]}}